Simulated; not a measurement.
{"formula": "LiBi3O4Cl2", "space_group": "Amm2", "property": "effective masses", "method": {"name": "r²SCAN without spin–orbit coupling or phonons, as the bare bands' conductivity masses, averaged over each edge's carriers at 300 K", "program": "The DFT code and BoltzTraP2 26.3.1", "known_error": "Without spin–orbit coupling, masses in compounds of Tl, Pb, Bi, Po or At can be far off, and in our tests on two lead chalcogenides were about four times the measured ones or more."}, "notes": ["A carrier's mass is the harmonic mean over directions.", "The distance to the next band is the least at one k-point, among the states within 0.1 eV of the edge.", "Spin–orbit coupling on its heavy atoms can change the masses markedly.", "Coordinates of k are in the reciprocal axes of the conventional cell.", "The remaining notes are on the crystal's structure and ground state.", "With spin–orbit coupling a gap in r²SCAN is usually too narrow, so it needn't be nearer the real one than the gap without."], "caution": "Some of these results are doubtful; see the notes after them.", "structure": {"cell": {"a": 5.453, "b": 5.458, "c": 12.173}, "sites": [["Li", "2a", 0, 0, 0], ["Bi", "2a", 0, 0, 0.3543], ["Bi", "2b", 0.5, 0, 0.5451], ["Bi", "2b", 0.5, 0, 0.8576], ["O", "8f", 0.2527, 0.2463, 0.45], ["Cl", "2a", 0, 0, 0.7127], ["Cl", "2b", 0.5, 0, 0.2026]], "relaxed_in": "r²SCAN", "starting_structure": "a calculated one from the Materials Project"}, "values": {"electron_mass_mₑ": 0.49, "electron_masses_by_direction_mₑ": {"along a": 0.34, "along b": 0.34, "along c": 3.8}, "electron_density_of_states_mass_mₑ": 0.71, "effective_density_of_conduction_states_at_300_K_per_cm3": 1.5e+19, "conduction_bottom_at": "Γ", "distance_to_the_next_conduction_band_eV": 0.73, "hole_mass_mₑ": 2.0, "hole_masses_by_direction_mₑ": {"along b": 1.1, "along a": 2.4, "along c": 5.5}, "hole_density_of_states_mass_mₑ": 3.5, "effective_density_of_valence_states_at_300_K_per_cm3": 1.6e+20, "valence_top_at": "near k = (0.47, 0.57, 0.02)", "distance_to_the_next_valence_band_eV": 0.11}, "ground_state": {"method": "r²SCAN", "program": "dft", "energy_above_hull_meV_per_atom": 6, "magnetic_order": "none"}, "notes_on_the_results": {"notes": ["With spin–orbit coupling the conduction bottom is at a point near k = (0.06, 0, 1), so the electrons' masses may differ from these.", "The remaining notes are on the crystal's structure and ground state.", "The crystal lies 6 meV per atom above another structure of this formula, one from the Materials Project in space group Cmcm.", "Without spin–orbit coupling, a wide gap in r²SCAN of an oxide of Bi is typically within about 10% of the measured edge of absorption."]}, "run_times": {"this_property": ["r²SCAN single point with band energies, 2 runs (10 atoms, 75 k-points): 11 s (bands at 1 k-point) and 22 s (bands at 62 k-points) on 4 vCPUs (Intel Xeon).", "r²SCAN single point with band energies, 5 runs (10 atoms, 75 k-points): from 11 s (bands at 208 k-points) to 20 s (bands at 320 k-points) on 16 vCPUs (Intel Xeon), summing to 84 s.", "BoltzTraP2, band interpolation and Boltzmann transport (10 atoms, 3 bands, 765 irreducible k-points): 23 s on 4 vCPUs (AMD EPYC).", "Together these used 26 vCPU-minutes."]}}